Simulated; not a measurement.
{"compound": "Ti(C8H9)(C7H7)", "formula": "C15H16Ti", "g_per_mol": 244.2, "ligands_with_charges_guessed_from_their_bond_lengths": {"C8H9": "C=CCc1ccc[cH-]1, bound by 5 C in the start", "C7H7": "C1=CC=C[CH-]C=C1, bound by 7 C in the start"}, "crystal": "This packing is hypothetical. The start is the measured structure of Zr(C8H9)(C7H7) (at 150 K, Glöckner et al., 2009, doi:10.1021/om900847y; COD 4070479), with its Zr replaced by Ti. A real crystal of the compound, if there is one, may pack or join in another way, which would probably make it less volatile. Some of its sites were disordered, and only one of each was kept. As it's used here, it's in P2_1/c and is made of molecules, with 4 C15H16Ti in a primitive cell.", "method": "Plane-wave PAW DFT in VASP 6.6.1, at 520 eV, without spin–orbit coupling. rev-vdW-DF2 relaxed the crystal, with its cell and in its starting symmetry unless a mode at Γ proved clearly unstable, and the free molecule. r²SCAN-D4, r²SCAN+rVV10 and, in all but the dearest crystals, PBE0-D4 are single points on those structures. The compound is taken to stay this crystal and to evaporate whole: melting, other crystal forms, the loss of a ligand and decomposition weren't calculated, so a value doesn't show that it can be sublimed. Each molecule is in a cube that keeps it over 9 Å from its images, with a dipole correction. The crystal's k-mesh is 2×2×2 for its energies, in a primitive cell of 7.8×11.1×13.6 Å, and repeats over at least 10.5 Å for its relaxation. PBE0's exact exchange is cut off at 7 Å in both phases. No larger or smaller molecule was tried in the vapour. Its vibrations weren't calculated, so it has no vapour pressure, and the crystal's stability is untested.", "known_errors": ["In a check against measurements, rev-vdW-DF2 met our marks for enthalpies and temperatures, but missed our mark for changes between like compounds. They're mostly halides, carbonyls, cyclopentadienyls and β-diketonates, with no amide or alkoxide. Some vibrations, single points and gases' shapes were redone after its first scores.", "On 69 measured crystals the enthalpy's mean error was 13% in rev-vdW-DF2, 13% in r²SCAN-D4, 19% in r²SCAN+rVV10 and 11% in PBE0-D4, with biases of +8%, +3%, +17% and +3%. Part of that is the measurements', as two of one compound differ by 13% on average, in the 39 that have several. In rev-vdW-DF2 the change between 92 like pairs was off by 14 kJ/mol (81% of its mean size), with the right sign in 40 of the 53 changes of 10 kJ/mol or more.", "On 29, the kelvins at which a measured pressure is reached were off by 8%, 12%, 8% and 12%, in that order of methods, and the pressures by a mean 1.0, 1.6, 1.0 and 1.7 powers of ten. For the 16 metal-organics, hypothetical packings included, log10 of the calculated pressure over the measured one averaged +1.2, +1.9, +0.1 and +2.4, and 9 M(acac)3's entropies of sublimation were 12 to 20% too high, which r²SCAN+rVV10's high enthalpies offset.", "Hypothetical packings were off by 24% in 25 enthalpies and 15% in 6 temperatures, in rev-vdW-DF2. The worst temperature, ZrBr4's, was off by -44%.", "A second DFT program, our DFT code, repeated 44 early crystals' static energies on the same structures. It differed by a mean 1.5% in r²SCAN+rVV10, but was always lower in rev-vdW-DF2: by 4 to 7% for compounds with carbon, and by up to 18% for halides.", "In small crystals, 680 eV (six tested) or finer grids (five) moved the static energies by 0.6% at most. Another 3 Å on the least vacuum and the mesh's least repeat (eleven) moved them by up to 0.3%, or 2% in SbI3. A larger cell for the vibrations moved six crystals' entropies by up to 1.6%, and their lowest optical modes by up to 7%, but in 39 whose first cell had forces of over 0.04 eV/Å it moved the entropy by up to 6%, and in 17 of those a low mode by 10 to 58%. ", "For a random 30 early molecules of over 35 atoms, a longer search of the gas's shapes, from another seed, gained at most 0.6 kJ/mol (0.3% of the static energy). "], "spin": {"net_unpaired_electrons": "0", "about": "The lowest that was found in r²SCAN, for the molecule relaxed in each of its lower spins. It's held in both phases, with the crystal's molecules parallel.", "others_in_kJ_per_mol_above_it": {"2": 101}}, "sublimation": [{"change": "Ti(C8H9)(C7H7), crystal → Ti(C8H9)(C7H7), gas", "static_energy_kJ_per_mol": {"rev-vdW-DF2": 112.0, "r²SCAN-D4": 99.9, "r²SCAN+rVV10": 116.6, "PBE0-D4": 95.6, "range": "21.0 kJ/mol, 20% of their mean size"}, "enthalpy_at_298_K_kJ_per_mol_guessed_as_2RT_less": {"rev-vdW-DF2": 107.0, "r²SCAN-D4": 94.9, "r²SCAN+rVV10": 111.7, "PBE0-D4": 90.6, "range": "21.1 kJ/mol, 21% of their mean size"}}], "parts_of_the_first_static_energy_kJ_per_mol": {"parting_the_rigid_molecules_in_rev-vdW-DF2": 116.5, "their_relaxing_in_the_gas_in_rev-vdW-DF2": -4.6, "the_D4_term_of_r²SCAN-D4": 61.5, "the_D4_term_of_PBE0-D4": 101.8}, "in_rev-vdW-DF2": {"mean_bonds_Å": {"relaxed_crystal": {"Ti–C": 2.258}, "gas": {"Ti–C": 2.261}}, "crystal": {"density_g_per_cm3": 1.402, "short_contacts_between_molecules_Å": {"C···H": 2.58, "H···H": 2.28, "C···C": 3.58}, "space_group": "P2_1/c", "hall_symbol": "-P 2ybc", "cell_Å_and_degrees": [13.564, 7.81, 11.146, 90.0, 101.542, 90.0], "fractional_sites": "Ti 0.6952 0.4539 0.8999; C 0.9851 0.7835 0.8439; C 0.9060 0.8115 0.8961; C 0.8912 0.7299 0.0130; C 0.5723 0.2889 0.8023; C 0.6394 0.1882 0.8898; C 0.5961 0.4131 0.7184; C 0.7469 0.1859 0.9138; C 0.6927 0.4687 0.7015; C 0.8137 0.2837 0.8563; C 0.7896 0.4106 0.7627; C 0.6118 0.6614 0.9898; C 0.6530 0.5415 0.0829; C 0.6934 0.7420 0.9483; C 0.7597 0.5484 0.0984; C 0.7855 0.6732 0.0162; H 0.9935 0.8513 0.7609; H 0.0450 0.6935 0.8824; H 0.8489 0.9048 0.8548; H 0.9131 0.8255 0.0875; H 0.9437 0.6212 0.0369; H 0.4931 0.2839 0.8093; H 0.6053 0.1186 0.9563; H 0.5323 0.4888 0.6712; H 0.7825 0.1152 0.9958; H 0.6926 0.5812 0.6432; H 0.8933 0.2730 0.8991; H 0.8530 0.4862 0.7452; H 0.5322 0.6854 0.9540; H 0.6114 0.4561 0.1321; H 0.6861 0.8381 0.8762; H 0.8123 0.4683 0.1611"}, "gas": {"Ti(C8H9)(C7H7)": {"search": "The learned potential OrbMol-v2 relaxed 40 shaken starts, with any groups turned, and no other isomer tried. DFT relaxed the shape that it has in the crystal's start, and the potential's lowest. The second ended lower, by 1.7 kJ/mol. One ring was then turned halfway to its next atom and it was relaxed again, which gained under 0.3 kJ/mol, if anything.", "ligand_atoms_at_bonding_distance": "Ti has 12 C", "dipole_D": 1.74, "structure_Å": "Ti 0.177 -0.536 -0.359; C -1.849 3.176 2.577; C -1.153 2.623 1.582; C 0.303 2.265 1.658; C -0.681 -2.215 -1.516; C 0.647 -1.968 -1.977; C -1.717 -1.273 -1.240; C 1.269 -0.718 -2.275; C -1.679 0.149 -1.356; C 0.718 0.594 -2.182; C -0.595 0.981 -1.773; C 0.405 -1.511 1.734; C 1.708 -1.214 1.245; C -0.288 -0.279 1.912; C 1.813 0.201 1.116; C 0.581 0.787 1.534; H -2.908 3.417 2.470; H -1.382 3.412 3.537; H -1.655 2.388 0.637; H 0.713 2.624 2.620; H 0.859 2.796 0.863; H -0.891 -3.244 -1.219; H 1.310 -2.835 -1.985; H -2.608 -1.680 -0.760; H 2.342 -0.763 -2.472; H -2.549 0.673 -0.959; H 1.425 1.413 -2.323; H -0.752 2.055 -1.656; H -0.001 -2.504 1.914; H 2.476 -1.939 0.984; H -1.313 -0.161 2.260; H 2.680 0.748 0.748"}}}, "run_times": ["r²SCAN single point on a molecule, to choose its spin, in VASP, 4 runs (32 atoms): 61 to 317 s each on 16 vCPUs (AMD EPYC, Intel Xeon).", "rev-vdW-DF2 relaxation of a molecule in VASP, 4 runs (32 atoms): 729 to 3,426 s each on 16 vCPUs (AMD EPYC).", "rev-vdW-DF2 relaxation of a crystal and its cell in VASP (128 atoms): 2,268 s on 16 vCPUs (AMD EPYC).", "single points on a crystal, up to r²SCAN+rVV10, in VASP (128 atoms): 674 s on 16 vCPUs (AMD EPYC).", "single points on a crystal, up to PBE0, in VASP (128 atoms): 5,281 s on 16 vCPUs (AMD EPYC).", "rev-vdW-DF2 single point on a molecule in its crystal's shape, in VASP (32 atoms): 81 s on 16 vCPUs (AMD EPYC).", "a search of a molecule's shapes, with the learned potential OrbMol-v2 (32 atoms): 161 s on 8 vCPUs (AMD EPYC).", "single points on a molecule, up to r²SCAN+rVV10, in VASP (32 atoms): 216 s on 16 vCPUs (Intel Xeon).", "single points on a molecule, up to PBE0, in VASP (32 atoms): 255 s on 16 vCPUs (AMD EPYC)."]}